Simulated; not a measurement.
{"formula": "LiRhO2", "space_group": "R-3m", "property": "Seebeck coefficient against doping and temperature", "of": {"carriers": "electrons"}, "method": {"name": "Boltzmann equation at a constant relaxation time, on HSE06's bands with spin–orbit coupling, as our own script fitted them to its levels and r²SCAN's", "program": "The DFT code and BoltzTraP2 26.3.1", "known_error": "In our only tests with gaps over 1 eV in r²SCAN, on three oxides and TiCoSb, whose gaps reach 2.2 eV, it fell short of all 14 measured coefficients, typically by a third."}, "notes": ["BoltzTraP2 interpolated the bands from 302 k-points that symmetry leaves distinct, and misses further points near the edges by about 1 meV.", "Each mass is that of one parabolic band with as many electrons and the same conductivity or Seebeck coefficient.", "The values without an axis are for grains of all orientations side by side.", "While one sign of carrier conducts, the coefficient depends on how the relaxation time changes with energy, and not on its length. The second set of values has scattering in proportion to the density of states, which in doped crystals missed measurements by more, nearly always falling short, and sometimes had the wrong sign.", "Doping only moves the Fermi level in the static crystal's bands, which is crude at 10²¹ per cm³. Phonon drag and polarons are left out, and whether the crystal can be so doped or so heated isn't calculated.", "The remaining notes are on the crystal's structure and ground state.", "In our tests on compounds of Rh, Ir, Pd, Pt or Au with oxygen or a halogen, the gap in r²SCAN was typically 30 to 50% narrower than HSE06's, which may itself be too wide."], "caution": "Some of these results are doubtful; see the notes after them.", "values": {"net_doping_per_cm3": [1e+18, 1e+19, 1e+20, 1e+21], "seebeck_coefficient_microvolt_per_K": {"300 K": [-667, -469, -275, -108], "600 K": [-759, -561, -364, -178], "900 K": [-811, -612, -415, -223]}, "seebeck_coefficient_with_scattering_by_density_of_states_microvolt_per_K": {"300 K": [-612, -414, -223, -67], "600 K": [-701, -503, -307, -125], "900 K": [-752, -554, -357, -167]}, "seebeck_coefficient_by_axis_microvolt_per_K": {"a": {"300 K": [-667, -469, -275, -108], "600 K": [-759, -561, -364, -178], "900 K": [-812, -613, -416, -224]}, "c": {"300 K": [-668, -470, -275, -108], "600 K": [-759, -561, -364, -178], "900 K": [-808, -610, -412, -220]}}, "conductivity_over_relaxation_time_1e18_per_ohm_m_s": {"300 K": [0.025, 0.25, 2.4, 23], "600 K": [0.022, 0.22, 2.2, 21], "900 K": [0.02, 0.2, 1.9, 19]}, "conductivity_over_relaxation_time_by_axis_1e18_per_ohm_m_s": {"a": {"300 K": [0.028, 0.28, 2.8, 26], "600 K": [0.025, 0.25, 2.5, 24], "900 K": [0.022, 0.22, 2.2, 21]}, "c": {"300 K": [0.018, 0.18, 1.8, 17], "600 K": [0.016, 0.16, 1.6, 15], "900 K": [0.014, 0.14, 1.4, 13]}}, "fermi_level_above_the_conduction_band_bottom_eV": {"300 K": [-0.14, -0.08, -0.01, 0.08], "600 K": [-0.33, -0.21, -0.09, 0.05], "900 K": [-0.55, -0.37, -0.19, 0.01]}, "conductivity_mass_in_electron_masses": {"300 K": [1.1, 1.1, 1.2, 1.2], "600 K": [1.3, 1.3, 1.3, 1.3], "900 K": [1.4, 1.4, 1.4, 1.5]}, "seebeck_mass_in_electron_masses": {"300 K": [3.8, 3.8, 3.9, 3.9], "600 K": [3.9, 3.9, 3.9, 4.0], "900 K": [3.9, 3.9, 3.9, 3.9]}, "highest_power_factor_over_relaxation_time_1e10_W_per_m_K2_s": {"300 K": 28, "600 K": 66, "900 K": 92}, "doping_at_that_power_factor_per_cm3": {"300 K": 6e+20, "600 K": 1e+21, "900 K": 1e+21}, "seebeck_coefficient_at_that_power_factor_microvolt_per_K": {"300 K": -136, "600 K": -178, "900 K": -223}, "gap_of_these_bands_eV": 3.37}, "structure": {"cell": {"a": 3.04, "c": 14.09}, "sites": [["Li", "3a", 0, 0, 0], ["Rh", "3b", 0, 0, 0.5], ["O", "6c", 0, 0, 0.2434]], "relaxed_in": "r²SCAN", "starting_structure": "a calculated one from the Materials Project"}, "ground_state": {"method": "r²SCAN", "program": "dft", "energy_above_hull_meV_per_atom": 0, "magnetic_order": "none"}, "notes_on_the_results": {"notes": ["The bands are r²SCAN's, corrected by a fit to HSE06's own levels at 76 k-points. Near the edges the fit misses a point that is left out of it by about 1 meV, on average.", "The bands have a gap of 3.37 eV, against a gap of 1.86 eV in r²SCAN with spin–orbit coupling.", "Within 0.3 eV of their bottom, the conduction bands have minima at a point near k = (0.27, 0, 1.08) (6 valleys). Here k is in the reciprocal axes of the conventional cell. Valleys with a barrier of under 15 meV between them count as one.", "The highest power factor is sought among the dopings of 10¹⁷ to 10²¹ per cm³ that give the coefficient the carriers' own sign, and leave the Fermi level within 0.5 eV of the gap. At 600 and 900 K it is still rising at one of those limits."]}, "run_times": {"this_property": ["r²SCAN+SOC single point with band energies, 4 runs (4 atoms, 256 k-points): from 6 s (bands at 28 k-points) to 15 s (bands at 21 k-points) on 4 vCPUs, summing to 46 s.", "Gaussian-process model of a hybrid's correction to the bands, 3 runs: 1 s each on 4 vCPUs (AMD EPYC), summing to 3 s.", "HSE06+SOC single point with band energies, 2 runs (4 atoms, 196 k-points, light settings): 22 s (bands at 20 k-points) and 23 s (bands at 28 k-points) on 16 vCPUs (AMD EPYC).", "BoltzTraP2, band interpolation and Boltzmann transport (4 atoms, 5 bands, 302 irreducible k-points): 6 s on 4 vCPUs (AMD EPYC).", "BoltzTraP2, band interpolation and search for valleys (4 atoms, 5 bands, 302 irreducible k-points): 3 s on 4 vCPUs (AMD EPYC).", "Together these used 16 vCPU-minutes."]}}